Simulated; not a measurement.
{"formula": "YCoSn3", "space_group": "I4mm", "property": "orbital make-up of the electronic states", "method": {"name": "r²SCAN, with Löwdin's projections of the states", "program": "our DFT code", "known_error": "In our tests on 61 crystals, our DFT code and VASP agreed within 0.05 eV on a centre and 1 point on a share nine times in ten, but another choice of orbitals often changes a share by 10 to 60% of itself, and typically moves a centre by 0.1 eV, or by 0.3 for an early metal's d and 0.7 for a metal's p."}, "notes": ["Our DFT code projects the states on free atoms' orbitals, made orthogonal by Löwdin's method, and our own script averages over energy, so counts and shares are approximate.", "A shell's centre is the mean energy of the middle 80% of its filled states, over all its element's atoms, and its marks are the means around their 10% and 90% points. Its count includes its share of the bonds, so a formally empty shell has one too.", "Energies are from the Fermi level, and states are counted down to −12 eV, or −17 for Y 4d, Sn 5s and Sn 5p. A shell may have gaps between its marks, so its centre is a mean and needn't be a level. Weight in a distant band can pull a mark far out, and the centre too.", "Densities of states are of both spins, and are converged to about 5%, except beside narrow peaks and in dips. Those at the Fermi level are averaged over about 0.1 eV, so beside a steep edge they take in its tail.", "The rest of the states lies in shells that aren't named, such as most elements' outer s, or in no orbital, as between the atoms. Most metals' empty p shells aren't projected on, so their neighbours' counts and shares take in part of that weight.", "The d shell of Y is wide enough to take in part of the neighbours' states, so its weight in the filled states and at the Fermi level can be too high.", "These states are calculated without spin–orbit coupling, which would split Sn 5p.", "The remaining notes are on the crystal's structure and ground state.", "r²SCAN puts the magnetic metals Cr, Fe and Co too low in energy beside many of their compounds, so one that has been made can seem unstable, most of all where that element is among its competing phases. r²SCAN puts grey tin, the reference for Sn, about 0.1 eV per atom too far below white tin, the metal (against the real difference in Mehl et al., arXiv:2010.07168). So a metal's formation energy can be about 0.1 eV too high for each Sn atom, as our fit to measured intermetallics also finds, with a wide scatter. That changes its energy above the hull only where elemental Sn is a competing phase."], "structure": {"cell": {"a": 4.636, "c": 10.646}, "sites": [["Y", "2a", 0, 0, 0], ["Co", "2a", 0, 0, 0.3112], ["Sn", "2a", 0, 0, 0.5368], ["Sn", "4b", 0, 0.5, 0.2317]], "relaxed_in": "r²SCAN", "starting_structure": "a guess, made by putting other elements into a known structure and scaling its cell"}, "values": {"filled_shells": {"Y 4d": {"electrons_per_atom": 2.1, "centre_eV": -2.63, "lower_mark_eV": -7.5, "upper_mark_eV": -0.7}, "Co 3d": {"electrons_per_atom": 8.1, "centre_eV": -1.81, "lower_mark_eV": -3.3, "upper_mark_eV": -0.8}, "Sn 5s": {"electrons_per_atom": 1.4, "centre_eV": -7.65, "lower_mark_eV": -10.4, "upper_mark_eV": -3.1}, "Sn 5p": {"electrons_per_atom": 2.7, "centre_eV": -3.44, "lower_mark_eV": -7.8, "upper_mark_eV": -1.1}}, "states_at_the_fermi_level_per_eV_per_atom": 0.33, "mean_states_per_eV_per_atom_in_ranges_from_the_fermi_level": {"−1.5 to 0 eV": 0.64, "−0.3 to 0 eV": 0.37, "0 to 0.3 eV": 0.35, "0 to 1.5 eV": 0.58}, "shares_at_the_fermi_level_percent": {"Sn 5p": 35, "Co 3d": 32, "Y 4d": 19, "Sn 5s": 9, "the rest": 5}, "states_at_the_fermi_level_per_eV_per_atom_of_its_element": {"Y 4d": 0.31, "Co 3d": 0.54, "Sn 5s": 0.049, "Sn 5p": 0.19}}, "ground_state": {"method": "r²SCAN", "program": "our DFT code", "energy_above_hull_meV_per_atom": 133, "magnetic_order": "none"}, "notes_on_the_results": {"notes": ["Within 1.5 eV of the Fermi level the density of states, per eV and atom and averaged over about 0.1 eV, is highest (1.41) at −1.10 eV. It stays above half of that from −1.28 to −0.88 eV. Within 1.5 eV of the Fermi level it is lowest (0.33) at +0.05 eV."]}, "run_times": {"this_property": ["Our DFT code, r²SCAN single point with density of states (5 atoms, 8×8×8 k-mesh, 16×16×16 k-mesh for the density of states): 50 s on 4 vCPUs (AMD EPYC)."]}}